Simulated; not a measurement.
{"formula": "AgHg2PaBr6", "space_group": "P-3m1", "property": "spin–orbit splittings at the band edges", "method": {"name": "r²SCAN with spin–orbit coupling", "program": "dft", "known_error": "In our tests on 11 semiconductors with no atom heavier than tellurium, r²SCAN's split-off energies were typically 5% under the measured ones (in Carrier and Wei, arXiv:cond-mat/0403409), while its gaps are usually too narrow, and its spin splittings have had only one test against measurement (Sakano et al., arXiv:1205.3005)."}, "notes": ["The bands, and so the gap, were made self-consistent with spin–orbit coupling, with no atom moved.", "The crystal has an inversion, which with time reversal keeps every level twofold, so no band's spins are split.", "The remaining notes are on the crystal's structure and ground state.", "Few compounds of Pa have been made, so a missing competing phase is likelier than usual.", "Where empty 5f levels set the gap, that in r²SCAN+rVV10 can be far narrower than a hybrid functional's, and we haven't tested it against measurement.", "With spin–orbit coupling a gap in r²SCAN+rVV10 is usually too narrow, so it needn't be nearer the real one than the gap without."], "structure": {"cell": {"a": 7.588, "c": 6.76}, "sites": [["Ag", "1a", 0, 0, 0], ["Hg", "2d", "1/3", "2/3", 0.2063], ["Pa", "1b", 0, 0, 0.5], ["Br", "6i", 0.1682, 0.8318, 0.7343]], "relaxed_in": "r²SCAN+rVV10", "starting_structure": "a calculated one from the Alexandria database"}, "values": {"r²SCAN_gap_without_the_coupling_eV": 1.03, "r²SCAN_gap_with_the_coupling_eV": 0.91, "valence_top_at": "L", "conduction_bottom_at": "K", "valence_spin_splitting_meV": 0, "valence_spin_splitting_coefficient_α_eV_Å": 0, "conduction_spin_splitting_meV": 0, "conduction_spin_splitting_coefficient_α_eV_Å": 0}, "ground_state": {"method": "r²SCAN+rVV10", "program": "dft", "energy_above_hull_meV_per_atom": 76, "magnetic_order": "none"}, "notes_on_the_results": {"notes": ["Without the coupling, neither edge is a threefold level that lies clear of the other bands, so no split-off energy is given.", "The remaining notes are on the crystal's structure and ground state.", "The crystal's strongest bonds, judged by their lengths, formed chains before its relaxation, and now form a three-dimensional network."]}, "run_times": {"this_property": ["r²SCAN single point, 2 runs (10 atoms): 17 s (36 k-points) and 24 s (150 k-points) on 4 vCPUs (Intel Xeon).", "r²SCAN single point with band energies, 2 runs (10 atoms, 36 k-points): 16 s (bands at 27 k-points) and 34 s (bands at 41 k-points) on 4 vCPUs (Intel Xeon).", "r²SCAN+SOC single point with band energies (10 atoms, 36 k-points, with a search for the band edges over many further k-points): 14 s on 16 vCPUs (Intel Xeon).", "Together these used 9.8 vCPU-minutes."]}}